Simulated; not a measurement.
{"material": "amorphous SiO₂/largely crystalline HfO₂ with an oxide layer of 75% Eu and 25% Rb", "family": "dipole layers between amorphous silica and largely crystalline hafnia", "design": {"dopant": "Rb", "codopant": "Eu", "share": 75}, "added_cations_1e14_per_cm2": {"Eu": 5.44, "Rb": 1.81}, "method": "Learned potentials made this structure. NEP89 quenched the two films, and PET-MAD relaxed them, and then, with every mass set to 25 u, melted the middle of the stack at 5000 K, held it at 3200 K for 4.5 ps, cooled it to 1400 K in 9 ps and then to 100 K, and relaxed it. r²SCAN in VASP at 420 eV (PAW, Γ point, dipole correction) then relaxed it for up to 12 steps, towards 0.12 eV/Å. Atoms tagged 0 stayed where the potentials put them, and those tagged 2 moved as one body. A threshold shift is the vacuum step of a blank, which is the same stack with a layer of HfO₂, less this stack's. The learned potential is poor for open 4f shells, so it melted Y in place of Eu, and only the DFT relaxation tells the two apart. There Eu is trivalent, with its 4f electrons held in the core, so their levels are left out of the gap. Our DFT code has no PAW file of Eu, Gd or Yb with 4f in the core, so VASP calculated these cells. The undoped ones are our DFT code's.", "check_against_measurements": "This method missed its check: for six elements, differences between mean shifts were 0.32 V off, where 0.25 was allowed and predicting no change gives 0.44. That supports a large change's direction, and not its size. The other quantities are unchecked. No measured shift was compared for Eu. No measured shift was compared for Rb.", "limits": "There is no silicon channel, gate metal or fixed charge, and the layer was put at the interface by hand. The potentials have no explicit long-range electrostatics. PET-MAD's energies favour large dipoles more than r²SCAN's do, so it probably exaggerates differences between layers. The slab's free faces can set its gap. The melt's height is fixed by an assumed volume for each oxide, which the added thickness mostly repeats.", "note": "This is one small glass. Its step scatters from glass to glass by 0.6 to 1.2 V, depending on the layer, so only the mean of many is a prediction. A state's shares are of its weight inside VASP's PAW spheres, and another division would give other shares.", "zero_of_the_shifts": "The blank only adds HfO₂ to HfO₂, which should shift nothing, yet its vacuum step lies 0.26 ± 0.05 V from that of the stack with no layer, for an unknown cause. So the zero of these shifts is unsure by about that much, and those from the blank were mostly more negative than the measured ones.", "threshold_shift_of_all_cells_V": {"mean": -0.809, "standard_error": 0.083, "cells": 127, "mean_from_the_stack_with_no_layer": -0.547}, "r2SCAN": {"vacuum_step_hafnia_less_silica_eV": -1.229, "slab_gap_eV": 3.87, "highest_filled_state_shares": {"Si": 0.0, "O": 0.93, "Hf": 0.0, "Eu": 0.05, "Rb": 0.0}, "lowest_empty_state_shares": {"Si": 0.0, "O": 0.15, "Hf": 0.85, "Eu": 0.0, "Rb": 0.0}, "threshold_shift_V": -0.624, "largest_force_left_eV_per_angstrom": 0.138, "dopants": {"Eu": {"effective_coordination_number": 4.64, "oxygen_bond_angstrom": 2.258, "share_of_its_oxygens_on_Si": 0.67, "share_of_its_oxygens_on_Hf": 0.46}, "Rb": {"effective_coordination_number": 5.98, "oxygen_bond_angstrom": 2.99, "share_of_its_oxygens_on_Si": 0.62, "share_of_its_oxygens_on_Hf": 0.31}}, "Si_O_Si_bridges": 39, "oxygens_on_one_Si": 18, "O_O_bonds": 0}, "structure_from_the_learned_potentials": {"cell_angstrom": [10.5, 10.5, 29.0], "elements": "Si Si Si O O O O O Si O O O O O O O O O Si O Si O O O Si O O O O O Si O Si O O Si Si O Si Si Si O O O Si O O O Si O O Si O Si Si O O O O O O O O Si O O O Si Si O Si Si Hf O O Hf Hf O Hf O O O O O O Hf O Hf O Hf Hf O O Hf Hf O O O O Hf O O Hf O O O O Hf Hf Hf O Hf O O O O O Hf O O O O O Hf O Hf Hf O Hf O O O Hf O Hf O O O O O Hf O O O Eu Eu O O Eu O O O O Eu Eu O O Rb Eu O O Rb", "tags": "101000110010010110110100101010110101100011110110011011010001100101011000122122212221121222221212122211121121112211112121112121221111222221211121111111111111111111", "positions_angstrom": [[7.543, 9.379, 13.467], [5.356, 6.507, 5.779], [5.585, 1.528, 9.133], [4.18, 5.397, 5.618], [1.628, 4.806, 5.547], [1.114, 8.47, 7.713], [5.095, 2.287, 10.442], [4.021, 1.283, 12.804], [8.049, 5.33, 5.991], [6.78, 2.412, 8.444], [0.127, 4.932, 11.654], [6.089, 2.103, 5.927], [2.906, 4.525, 7.842], [1.368, 0.756, 17.968], [0.042, 10.028, 5.915], [8.459, 2.172, 12.645], [3.924, 9.459, 14.206], [6.75, 5.894, 5.186], [2.841, 5.592, 9.084], [7.256, 7.885, 14.169], [1.043, 8.726, 6.121], [5.623, 8.093, 9.663], [2.514, 9.02, 5.562], [9.442, 9.755, 8.247], [0.575, 1.908, 9.389], [4.476, 9.098, 7.465], [4.737, 9.506, 11.671], [7.927, 3.803, 6.5], [2.295, 9.787, 12.201], [8.487, 1.21, 6.696], [0.277, 4.664, 10.113], [1.624, 0.916, 10.154], [0.017, 8.71, 8.871], [10.331, 4.603, 14.439], [3.513, 2.834, 5.906], [1.116, 3.729, 13.953], [9.896, 1.824, 12.079], [0.571, 7.324, 5.461], [4.574, 1.642, 6.279], [4.758, 7.742, 8.299], [0.401, 0.691, 16.596], [9.805, 2.064, 10.408], [6.237, 0.124, 9.752], [9.826, 1.888, 16.27], [0.358, 5.767, 5.9], [1.146, 3.423, 9.487], [0.748, 8.985, 10.277], [5.62, 6.753, 7.362], [9.351, 6.058, 8.426], [1.317, 5.915, 9.682], [9.274, 4.838, 9.469], [4.083, 9.208, 5.885], [3.546, 5.186, 10.471], [7.565, 7.826, 15.806], [9.804, 0.37, 7.119], [9.573, 7.434, 9.207], [4.896, 7.964, 5.16], [0.142, 5.61, 7.521], [4.504, 1.344, 7.883], [10.358, 0.243, 12.054], [6.698, 0.168, 14.015], [0.369, 1.413, 7.823], [4.37, 0.25, 5.461], [3.765, 10.197, 12.799], [9.456, 5.36, 5.164], [0.752, 7.551, 13.368], [3.315, 7.041, 8.466], [1.141, 10.25, 11.217], [5.997, 9.314, 10.706], [8.207, 6.273, 7.312], [3.06, 4.377, 6.219], [7.349, 2.369, 6.908], [6.044, 7.466, 18.444], [9.768, 5.077, 23.784], [6.272, 7.884, 23.839], [7.859, 10.062, 19.694], [1.022, 9.035, 23.408], [9.77, 10.327, 23.785], [8.019, 3.785, 23.413], [6.562, 3.64, 19.347], [1.02, 7.566, 22.018], [1.019, 5.041, 21.826], [2.769, 5.078, 23.779], [2.754, 0.968, 20.163], [8.129, 8.212, 18.789], [2.77, 1.202, 22.309], [2.858, 3.655, 20.089], [8.022, 9.034, 23.412], [6.267, 2.635, 23.84], [6.269, 1.198, 22.314], [1.02, 3.786, 23.407], [8.018, 2.314, 22.026], [6.267, 6.144, 20.04], [2.771, 6.452, 22.309], [8.301, 4.633, 19.767], [4.529, 10.291, 21.827], [6.09, 8.927, 19.93], [2.771, 7.888, 23.835], [4.526, 5.042, 21.828], [4.521, 3.785, 23.41], [2.161, 8.188, 16.576], [2.79, 8.941, 19.859], [1.046, 10.142, 19.731], [8.021, 7.564, 22.023], [5.477, 3.684, 12.923], [1.72, 3.234, 15.38], [8.019, 5.038, 21.829], [2.592, 7.458, 18.42], [8.026, 0.509, 15.959], [2.792, 2.314, 18.592], [4.523, 7.566, 22.021], [9.768, 1.199, 22.312], [0.578, 8.431, 18.873], [8.952, 9.775, 14.219], [1.466, 0.186, 15.482], [9.807, 10.004, 16.76], [8.02, 10.289, 21.83], [6.116, 2.054, 18.149], [6.27, 5.076, 23.786], [9.719, 0.379, 20.126], [4.347, 6.195, 18.219], [0.655, 2.551, 12.852], [1.019, 10.291, 21.825], [9.698, 7.104, 18.184], [9.773, 7.887, 23.836], [4.471, 10.066, 19.677], [4.524, 9.035, 23.41], [1.018, 2.314, 22.018], [1.047, 4.74, 19.735], [4.449, 8.707, 17.975], [6.17, 0.959, 20.104], [9.862, 3.57, 20.057], [6.272, 6.449, 22.313], [4.521, 2.316, 22.02], [9.77, 6.45, 22.311], [6.271, 10.325, 23.788], [2.772, 10.328, 23.778], [9.769, 6.219, 20.151], [2.768, 2.638, 23.833], [4.419, 3.405, 18.07], [4.576, 4.809, 19.648], [4.354, 0.845, 17.996], [9.771, 2.637, 23.837], [8.874, 5.207, 17.915], [0.336, 8.683, 15.025], [3.467, 9.866, 16.183], [7.097, 9.276, 16.388], [1.035, 6.005, 18.03], [3.724, 3.381, 11.819], [6.63, 6.785, 16.619], [9.151, 7.443, 16.141], [2.345, 4.557, 13.19], [6.725, 2.072, 16.264], [10.433, 4.031, 16.507], [6.31, 1.832, 12.524], [7.26, 9.179, 11.81], [2.702, 6.169, 20.162], [8.156, 5.299, 12.866], [1.701, 6.366, 12.059], [7.702, 0.703, 18.087], [1.239, 3.414, 18.161], [4.472, 4.664, 15.463]]}, "structure_after_r2SCAN": {"cell_angstrom": [10.5, 10.5, 29.0], "elements": "Si Si Si O O O O O Si O O O O O O O O O Si O Si O O O Si O O O O O Si O Si O O Si Si O Si Si Si O O O Si O O O Si O O Si O Si Si O O O O O O O O Si O O O Si Si O Si Si Hf O O Hf Hf O Hf O O O O O O Hf O Hf O Hf Hf O O Hf Hf O O O O Hf O O Hf O O O O Hf Hf Hf O Hf O O O O O Hf O O O O O Hf O Hf Hf O Hf O O O Hf O Hf O O O O O Hf O O O Eu Eu O O Eu O O O O Eu Eu O O Rb Eu O O Rb", "tags": "101000110010010110110100101010110101100011110110011011010001100101011000122122212221121222221212122211121121112211112121112121221111222221211121111111111111111111", "positions_angstrom": [[7.241, 9.183, 13.359], [5.356, 6.507, 5.779], [5.58, 1.517, 9.117], [4.18, 5.397, 5.618], [1.628, 4.806, 5.547], [1.114, 8.47, 7.713], [5.02, 2.21, 10.436], [3.811, 1.207, 12.859], [8.049, 5.33, 5.991], [6.78, 2.412, 8.444], [0.163, 4.961, 11.634], [6.089, 2.103, 5.927], [2.906, 4.525, 7.842], [0.772, 0.407, 17.771], [0.042, 10.028, 5.915], [8.364, 2.131, 12.602], [3.818, 9.229, 14.089], [6.75, 5.894, 5.186], [2.86, 5.589, 9.077], [6.805, 7.687, 13.98], [1.043, 8.726, 6.121], [5.582, 8.052, 9.666], [2.514, 9.02, 5.562], [9.442, 9.755, 8.247], [0.544, 1.882, 9.397], [4.476, 9.098, 7.465], [4.703, 9.626, 11.577], [7.927, 3.803, 6.5], [2.247, 9.627, 12.138], [8.487, 1.21, 6.696], [0.3, 4.677, 10.102], [1.583, 0.908, 10.212], [0.017, 8.71, 8.871], [10.078, 4.638, 14.29], [3.513, 2.834, 5.906], [0.898, 3.772, 13.872], [9.801, 1.792, 12.03], [0.571, 7.324, 5.461], [4.574, 1.642, 6.279], [4.758, 7.742, 8.299], [-0.174, 0.33, 16.395], [9.728, 1.989, 10.353], [6.242, 0.094, 9.658], [9.298, 1.552, 16.006], [0.358, 5.767, 5.9], [1.13, 3.391, 9.522], [0.714, 8.98, 10.272], [5.62, 6.753, 7.362], [9.351, 6.058, 8.426], [1.332, 5.914, 9.654], [9.286, 4.835, 9.469], [4.083, 9.208, 5.885], [3.566, 5.145, 10.441], [6.947, 7.558, 15.636], [9.804, 0.37, 7.119], [9.57, 7.432, 9.202], [4.896, 7.964, 5.16], [0.142, 5.61, 7.521], [4.504, 1.344, 7.883], [10.307, 0.227, 12.086], [6.401, -0.009, 13.888], [0.369, 1.413, 7.823], [4.37, 0.25, 5.461], [3.684, 10.114, 12.763], [9.456, 5.36, 5.164], [0.281, 7.554, 13.045], [3.315, 7.041, 8.466], [1.076, 10.215, 11.246], [5.949, 9.317, 10.626], [8.207, 6.273, 7.312], [3.06, 4.377, 6.219], [7.349, 2.369, 6.908], [5.394, 7.102, 18.278], [9.082, 4.669, 23.544], [5.585, 7.476, 23.6], [7.196, 9.702, 19.479], [0.335, 8.627, 23.169], [9.084, 9.919, 23.545], [7.332, 3.377, 23.173], [5.886, 3.262, 19.174], [0.334, 7.158, 21.778], [0.332, 4.633, 21.586], [2.082, 4.67, 23.54], [2.09, 0.587, 19.941], [7.471, 7.864, 18.601], [2.084, 0.794, 22.07], [2.194, 3.282, 19.879], [7.336, 8.626, 23.173], [5.58, 2.227, 23.6], [5.583, 0.79, 22.075], [0.333, 3.378, 23.168], [7.331, 1.906, 21.787], [5.613, 5.751, 19.837], [2.084, 6.044, 22.07], [7.616, 4.257, 19.549], [3.842, 9.883, 21.587], [5.436, 8.556, 19.735], [2.084, 7.48, 23.595], [3.839, 4.634, 21.588], [3.834, 3.377, 23.17], [1.65, 7.752, 16.355], [2.12, 8.577, 19.632], [0.386, 9.77, 19.489], [7.334, 7.156, 21.784], [5.234, 3.657, 12.863], [1.309, 3.103, 15.292], [7.333, 4.63, 21.59], [1.939, 7.077, 18.228], [7.494, 0.24, 15.839], [2.149, 1.96, 18.384], [3.836, 7.158, 21.782], [9.081, 0.791, 22.073], [-0.051, 8.053, 18.618], [8.597, 9.536, 14.156], [0.904, -0.213, 15.312], [9.212, 9.694, 16.684], [7.333, 9.881, 21.59], [5.469, 1.701, 17.958], [5.583, 4.668, 23.547], [9.057, -0.021, 19.911], [3.707, 5.831, 18.042], [0.563, 2.607, 12.706], [0.332, 9.883, 21.586], [9.019, 6.732, 18.037], [9.087, 7.479, 23.596], [3.814, 9.694, 19.473], [3.837, 8.627, 23.171], [0.331, 1.906, 21.779], [0.379, 4.342, 19.515], [3.814, 8.336, 17.827], [5.496, 0.575, 19.89], [9.179, 3.204, 19.816], [5.585, 6.041, 22.074], [3.834, 1.908, 21.781], [9.083, 6.042, 22.072], [5.584, 9.917, 23.549], [2.085, 9.92, 23.539], [9.082, 5.841, 19.942], [2.082, 2.23, 23.594], [3.775, 3.04, 17.884], [3.919, 4.422, 19.435], [3.734, 0.487, 17.795], [9.084, 2.229, 23.598], [8.144, 4.882, 17.718], [-0.208, 8.207, 14.958], [2.957, 9.525, 16.002], [6.536, 9.02, 16.201], [0.345, 5.625, 17.825], [3.444, 3.278, 11.778], [5.945, 6.543, 16.401], [8.496, 7.08, 16.008], [2.194, 4.622, 13.268], [6.157, 1.798, 16.112], [9.834, 3.77, 16.286], [6.16, 1.811, 12.496], [7.172, 9.054, 11.702], [2.011, 5.783, 19.935], [8.036, 5.374, 12.451], [1.706, 6.505, 12.048], [7.075, 0.401, 17.922], [0.575, 3.025, 17.976], [4.19, 4.379, 15.385]]}, "run_times": ["melt and quench of 2 cells with the learned potential PET-MAD, 64 runs (162 atoms): 2,958 to 5,435 s each on 4 vCPUs (AMD EPYC, Intel Xeon).", "r²SCAN relaxation in VASP, 127 runs (162 atoms): 1,085 to 6,194 s each on 16 vCPUs (AMD EPYC, Intel Xeon).", "HSE06 single point in VASP, 4 runs (162 atoms): 1,265 to 1,934 s each on 16 vCPUs (AMD EPYC, Intel Xeon)."]}